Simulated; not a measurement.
{"formula": "Ca4Cu2Zn3", "space_group": "C2/m", "property": "plasma frequency and Fermi velocity", "method": {"name": "r²SCAN", "program": "The DFT code and BoltzTraP2 26.3.1", "known_error": "In our tests on 28 metals, its plasma frequencies missed the measured ones by 13% in the median and were mostly too high, most of all in the magnets Fe and FeSn, at 1.7 and 2.6 times the measured."}, "notes": ["BoltzTraP2 interpolated the bands from 6132 irreducible k-points. The sums over the Fermi surface are at 300 K, without spin–orbit coupling. The plasma frequency is Drude's, unscreened. All electrons are taken to have one mean free path λ, which isn't calculated. Correlations that make electrons heavier are left out."], "values": {"plasma_frequency_eV": 3.87, "rms_fermi_velocity_1e5_m_per_s": 5.19, "resistivity_times_mean_free_path_1e-16_ohm_m2": 18.9, "lowest_plasma_frequency_eV": 3.11, "highest_plasma_frequency_eV": 4.39, "resistivity_times_mean_free_path_along_best_axis_1e-16_ohm_m2": 15.7, "resistivity_times_mean_free_path_along_worst_axis_1e-16_ohm_m2": 27.2}, "structure": {"cell": {"a": 15.925, "b": 3.904, "c": 7.172, "beta": 109.26}, "sites": [["Ca", "4i", 0.2338, 0, 0.1974], ["Ca", "4i", 0.4253, 0, 0.6239], ["Cu", "4i", 0.4081, 0, 0.0418], ["Zn", "2a", 0, 0, 0], ["Zn", "4i", 0.0975, 0, 0.7465]], "relaxed_in": "r²SCAN", "starting_structure": "a calculated one from the Alexandria database"}, "ground_state": {"method": "r²SCAN", "program": "dft", "energy_above_hull_meV_per_atom": 43, "magnetic_order": "none"}, "notes_on_the_results": {"notes": ["The plasma frequency is 4.39 eV along b, 3.99 at 20° from [10−1] and 3.11 at 23° from [101], with a root mean square of 3.87. On their own k-mesh, these sums have 0.50 states per eV and atom at the Fermi level.", "The resistivity times λ is 15.7 × 10⁻¹⁶ Ω m² along b, 17.2 at 22° from [10−1] and 27.2 at 21° from [101], with a harmonic mean of 18.9."]}, "run_times": {"this_property": ["r²SCAN single point with band energies, 13 runs (9 atoms, 240 k-points): from 10 s (bands at 296 k-points) to 39 s (bands at 1,533 k-points) on 16 vCPUs (AMD EPYC), summing to 5.1 min.", "BoltzTraP2, band interpolation and Boltzmann transport, 4 runs (9 atoms, 6 bands): from 6 s (112 irreducible k-points) to 24 s (2,118 irreducible k-points) on 4 vCPUs (AMD EPYC), summing to 42 s.", "BoltzTraP2, band interpolation and Boltzmann transport (9 atoms, 6 bands, 6,132 irreducible k-points): 82 s on 32 vCPUs (Intel Xeon).", "Together these used 2.1 vCPU-hours."]}}